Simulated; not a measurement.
{"formula": "KUS3", "space_group": "Pm-3m", "property": "electric field gradients and quadrupole couplings", "method": {"name": "r²SCAN+rVV10", "program": "dft", "known_error": "In our tests on 74 crystals, none a known magnet or with a U, 83 quadrupole couplings lay typically 10% from the measured ones, but small ones can be far off, and in four salts with nearly degenerate d orbitals Fe's Mössbauer splittings were mostly 1.6 to 3 times too large."}, "notes": ["The gradients are for atoms at rest. Vzz is the tensor's principal value of largest size. A coupling is the size of eQVzz/h, for the isotope's tabulated quadrupole moment Q (Stone, IAEA, INDC(NDS)-0833, 2021).", "Spin–orbit coupling is left out, which can move the gradients at and beside U. In our tests it moved some heavy elements' by next to nothing, and Bi's in Bi₂Se₃ by over half.", "The gradients are those of the magnetic state, whose order, uneven filling of the orbitals or slight distortion can give a site a gradient or an asymmetry that the structure's symmetry forbids. Where it makes a site's atoms differ, the largest is given. An NQR line leaves out the hyperfine field of that order, which would split it.", "The remaining notes are on the crystal's structure and ground state.", "A partly filled 5f shell has several states in r²SCAN, and a calculation can end in one that is up to 0.1 eV per atom above the lowest, with another gap and another ranking of the magnetic orders.", "The ground state's moments on uranium are the spins alone, without the orbital moments that spin–orbit coupling brings. The real moments on uranium, and their order, may be quite different, or they may vanish.", "r²SCAN puts the filled 5f levels of uranium too high and the empty ones too low, so the real gap may be much wider than r²SCAN's.", "r²SCAN+rVV10 can choose the wrong magnetic order, or give one to a crystal that really has none."], "structure": {"cell": {"a": 5.17}, "sites": [["K", "1a", 0, 0, 0], ["U", "1b", 0.5, 0.5, 0.5], ["S", "3c", 0, 0.5, 0.5]], "relaxed_in": "r²SCAN+rVV10", "starting_structure": "a calculated one, made by putting other elements into a structure from the Materials Project or the Crystallography Open Database and relaxing it with the learned potential PET-OMat"}, "values": {"sites": {"K": {"Vzz_1e21_V_per_m2": 0.0}, "U": {"Vzz_1e21_V_per_m2": 0.0}, "S": {"Vzz_1e21_V_per_m2": -0.143, "asymmetry": 0.0, "Vzz_axis": "along ⟨100⟩ (towards a neighbouring U)", "isotope": "33S", "quadrupole_coupling_size_MHz": 0.24, "highest_NQR_line_MHz": 0.12}}}, "ground_state": {"method": "r²SCAN+rVV10", "program": "dft", "energy_above_hull_meV_per_atom": 13, "magnetic_order": "antiferromagnetic"}, "notes_on_the_results": {"notes": ["Among the atoms of S, Vzz lies along 3 different directions.", "By Löwdin's projections, S's p orbital along the axis of Vzz holds 1.42 electrons, and the two across it 1.57 each on average. These counts move charge from anions to cations, so they compare only between sites with like neighbours, and to about 0.03 electron. In our tests an imbalance of under 0.2 electron followed the gradient poorly."]}, "run_times": {"this_property": ["r²SCAN+rVV10 single point with electric field gradients (10 atoms, 5×5×5 k-mesh, spin-polarised): 44 s on 4 vCPUs (Intel Xeon).", "r²SCAN+rVV10 single point (10 atoms, 5×5×5 k-mesh, spin-polarised): 44 s on 4 vCPUs (Intel Xeon).", "Together these used 5.9 vCPU-minutes."]}}